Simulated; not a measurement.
{"formula": "AgAsO3", "space_group": "C2/m", "property": "large polarons", "method": {"name": "r²SCAN, by Fröhlich's model and Feynman's solution of it, from the band masses, the Born charges and the vibrations at Γ", "program": "dft", "known_error": "In our tests on six simple semiconductors and halides, the electrons' coupling lay within 20% of the value that follows from measurements in five (listed by Devreese, arXiv:cond-mat/0004497) and was half of it in CuCl (whose measured phonon we took from memory), and holes, edges of d or f bands and compounds of Pb, Bi or Po weren't tested."}, "notes": ["Spin–orbit coupling is left out. Where an edge is made of the levels of As, other than s levels, it can change that carrier's mass severalfold, and the other values change with the mass.", "Masses are in electron masses, at the polar phonons' energy from each band edge, and α is the Fröhlich coupling. The model leaves out short-range forces, which can trap a carrier whatever its α.", "The remaining notes are on the crystal's structure and ground state.", "r²SCAN puts Cu's and Ag's filled d levels too high, so such a compound's gap is typically 0.8 to 1.5 eV too narrow, and can close."], "caution": "Some of these results are doubtful; see the notes after them.", "values": {"electron_frohlich_coupling": 1.22, "electron_polaron_binding_meV": 66, "electron_polaron_mass_m_e": 0.37, "hole_frohlich_coupling": 3.15, "hole_polaron_binding_meV": 187, "hole_polaron_mass_m_e": 4.2, "mean_longitudinal_polar_phonon_meV": 54}, "structure": {"cell": {"a": 4.998, "b": 8.443, "c": 6.243, "beta": 112.3}, "sites": [["Ag", "4i", 0.2101, 0, 0.4165], ["As", "4g", 0, 0.3299, 0], ["O", "4i", 0.3041, 0, 0.8196], ["O", "8j", 0.2218, 0.3085, 0.8219]], "relaxed_in": "r²SCAN", "starting_structure": "a calculated one from the Open Quantum Materials Database"}, "ground_state": {"method": "r²SCAN", "program": "dft", "energy_above_hull_meV_per_atom": 7, "magnetic_order": "none"}, "notes_on_the_results": {"notes": ["ε∞ is 4.39 and ε₀ is 10.7, and 1/ε∞ − 1/ε₀, as a mean over directions, is 0.133. The longitudinal polar modes that screen most lie between 17 and 89 meV. One mean stands for them only roughly.", "Electrons, at Γ: the conductivity mass is 0.30, and α uses ⟨√m⟩² = 0.29. Summed over the polar modes, α is 1.22, and with a mean phonon of 54 meV the length √(ħ/2mω) is 15.6 Å. The polaron is bound by 66.3 meV, and its mass is 0.37.", "Holes, at Γ: the conductivity mass is 1.2, and α uses ⟨√m⟩² = 2.1. Summed over the polar modes, α is 3.15, and with a mean phonon of 57 meV the length √(ħ/2mω) is 5.7 Å. The polaron is bound by 187 meV, and its mass is 4.2. With the band's anisotropy, the coupling adds to the polaron's mass, to first order, as α = 5.28 would in a round band. By direction and band, the masses run from about 0.41 to 40 or more, so one mass stands for them only roughly. So heavy a carrier, with so short a length, may really be a small polaron, which this model doesn't describe. Many carriers would lie further from the edge than the band was followed, so the conductivity mass and the polaron's mass are rough. The band is no ellipsoid, and by a rough estimate its warping could change the polaron's mass by a tenth to a fifth.", "Each band within 0.12 eV of an edge is calculated out to 0.4 Å⁻¹ from it, and interpolated smoothly between the calculated directions. The conductivity mass is from the carriers' mean squared speed in those bands, by Boltzmann's weights. Their kT is set to two fifths of the phonons' energy, so that a parabolic band's current would be carried at that energy.", "For the coupling and the range of masses, a band is taken as a parabola in each direction, which understates α and the polaron's mass where it flattens further out. Where it doesn't reach the phonons' energy, the parabola is fitted where it comes nearest to that, and is rough. In the coupling, a split-off band counts by its Boltzmann factor at 300 K, or is left out if it's over 0.04 eV away and flat in some direction. A polaron's mass is the conductivity mass times the factor that Feynman's whole solution gives for the ellipsoid that best fits its band.", "With so narrow a calculated gap, ε∞ and a light band's mass can be far off, and the polarons' values with them.", "The remaining notes are on the crystal's structure and ground state.", "The crystal lies 7 meV per atom above another structure of this formula, one from the Materials Project in space group R-3."]}, "run_times": {"this_property": ["r²SCAN DFPT Γ-point phonons, permittivity and Born charges with their ground state (10 atoms, 192 k-points, 648-point k-mesh for the density and further k-points of its own for the field's response): 90 s on 16 vCPUs (AMD EPYC).", "r²SCAN single point with band energies (10 atoms, 192 k-points, bands at 105 k-points): 12 s on 4 vCPUs (AMD EPYC).", "r²SCAN single point with band energies (10 atoms, 192 k-points, bands at 169 k-points): 22 s on 4 vCPUs (Intel Xeon).", "Together these used 26 vCPU-minutes."]}}